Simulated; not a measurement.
{"formula": "V6CoPd", "space_group": "Pm-3", "property": "Bader charges", "method": {"name": "r²SCAN, with Bader's analysis of the density", "program": "our DFT code", "known_error": "In our tests on over 100 crystals, our DFT code's and VASP's mean charges of an element differed by 0.01 e in the median, and by about 0.3 e at most, in perchlorates, where our DFT code's match a calculation with all the electrons."}, "notes": ["A Bader charge is not an oxidation state: in a salt it's usually smaller, and in an alloy it also counts how the atoms share the space.", "Our own script averages the atoms' charges, and gives any maximum of the density on a bond between two like atoms of a non-metal or metalloid to those atoms.", "Electrons between the atoms, as in an electride, count as an atom's unless the density has a maximum there.", "The remaining notes are on the crystal's structure and ground state.", "r²SCAN puts the magnetic metals Cr, Fe and Co too low in energy beside many of their compounds, so one that has been made can seem unstable, most of all where that element is among its competing phases.", "r²SCAN can give a metal moments that are too large, or that the real one lacks, and can choose the wrong order."], "values": {"mean_charges_e": {"V": 0.57, "Co": -1.5, "Pd": -1.9}, "mean_basin_volumes_Å3": {"V": 11.3, "Co": 16.5, "Pd": 19.6}}, "structure": {"cell": {"a": 4.705}, "sites": [["V", "6f", 0.2437, 0, 0.5], ["Co", "1a", 0, 0, 0], ["Pd", "1b", 0.5, 0.5, 0.5]], "relaxed_in": "r²SCAN", "starting_structure": "a calculated one, made by putting other elements into a structure from the Materials Project or the Crystallography Open Database and relaxing it with the learned potential PET-OMat"}, "ground_state": {"method": "r²SCAN", "program": "our DFT code", "energy_above_hull_meV_per_atom": 26, "magnetic_order": "ferromagnetic"}, "run_times": {"this_property": ["Our DFT code, r²SCAN single point with Bader charges (8 atoms, 864 k-points, spin-polarised): 72 s on 4 vCPUs (AMD EPYC)."]}}